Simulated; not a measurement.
{"formula": "Ca6NiSb2", "space_group": "P-62m", "property": "band gap and magnetic moments under pressure", "method": {"name": "r²SCAN+rVV10, from cells of slightly less and more volume with the shape and atoms relaxed, at 0 K", "program": "dft", "known_error": "In our tests of r²SCAN on nine mostly stiff crystals without moments, the gap's dE/d ln V was on average 1.0 eV from the measured one and its dE/dP 7 meV per GPa, though a soft crystal's error per GPa can be many times that, and those tests say nothing of a magnet's slopes."}, "notes": ["The slopes leave out spin–orbit coupling, which can change them.", "The remaining notes are on the crystal's structure and ground state.", "r²SCAN+rVV10 can choose the wrong magnetic order, or give one to a crystal that really has none."], "caution": "Some of these results are doubtful; see the notes after them.", "values": {"gap_slope_with_pressure_meV_per_GPa": -13.1, "gap_slope_with_log_volume_eV": 0.51, "least_direct_gap_slope_with_log_volume_eV": 0.66, "log_moment_slope_with_log_volume": 0.7, "hydrostatic_bulk_modulus_GPa": 38.7}, "structure": {"cell": {"a": 8.214, "c": 4.525}, "sites": [["Ca", "3f", 0.4063, 0, 0], ["Ca", "3g", 0.7574, 0, 0.5], ["Ni", "1a", 0, 0, 0], ["Sb", "2d", "1/3", "2/3", 0.5]], "relaxed_in": "r²SCAN+rVV10", "starting_structure": "a calculated one from the Alexandria database"}, "ground_state": {"method": "r²SCAN+rVV10", "program": "dft", "energy_above_hull_meV_per_atom": 72, "band_gap_eV": 0.06, "band_gap_with_spin_orbit_eV": 0.06, "magnetic_order": "antiferromagnetic"}, "notes_on_the_results": {"notes": ["With 1% less and more volume (steps of 0.01 in ln V), and the shape and atoms relaxed, in the same magnetic order, the pressure changes by +0.39 and −0.38 GPa, which is a bulk modulus of 38.7 GPa. Each 1% of volume changes a by 0.31% and c by 0.38%.", "The r²SCAN+rVV10 gap changes by −5 meV when squeezed and by +5 meV when stretched, so dE/d ln V is 0.51 eV and dE/dP is −13.1 meV per GPa.", "The least direct gap changes by −7 meV when squeezed and by +7 meV when stretched, so its dE/d ln V is 0.66 eV and its dE/dP is −17.1 meV per GPa.", "The integral of the spin density's size, which is 0.27 μB per atom, changes by −0.71% when squeezed and by +0.69% when stretched, so d ln m/d ln V is 0.70.", "A slope of under 1 eV in the volume is within the method's error, so even its sign is unsure.", "The remaining notes are on the crystal's structure and ground state.", "In its magnetic order, a distortion strains the crystal by up to 1.0% and shifts atoms by up to 0.06 Å, which is averaged out in the structure that is given.", "Calculated moments can open a gap as narrow as this crystal's in one that is really a metal, as r²SCAN's do in TaSe₂, though a real gap may also be wider."]}, "run_times": {"this_property": ["r²SCAN+rVV10 relaxation in a fixed cell, 6 runs (18 atoms, 72 k-points, spin-polarised): from 39 s (1 step) to 66 s (4 steps) on 16 vCPUs (AMD EPYC), summing to 5.3 min.", "r²SCAN+rVV10 single point with band energies, 3 runs (18 atoms, 72 k-points, bands at 67 k-points, spin-polarised): 57 to 72 s each on 16 vCPUs (AMD EPYC), summing to 3.1 min.", "Together these used 2.2 vCPU-hours."]}}